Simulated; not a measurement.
{"formula": "Zn3MoN4", "space_group": "Pmn2_1", "property": "spin–orbit splittings at the band edges", "method": {"name": "r²SCAN with spin–orbit coupling", "program": "dft", "known_error": "In our tests on 11 semiconductors with no atom heavier than tellurium, r²SCAN's split-off energies were typically 5% under the measured ones (in Carrier and Wei, arXiv:cond-mat/0403409), while its gaps are usually too narrow, and its spin splittings have had only one test against measurement (Sakano et al., arXiv:1205.3005)."}, "notes": ["The bands, and so the gap, were made self-consistent with spin–orbit coupling, with no atom moved.", "Coordinates of k are in the reciprocal axes of the conventional cell.", "The remaining notes are on the crystal's structure and ground state.", "The gap in r²SCAN is typically 20 to 30% too narrow, by our tests."], "structure": {"cell": {"a": 6.499, "b": 5.623, "c": 5.296}, "sites": [["Zn", "2a", 0, 0.1669, 0], ["Zn", "4b", 0.2486, 0.3323, 0.4989], ["Mo", "2a", 0, 0.8299, 0.5], ["N", "2a", 0, 0.1429, 0.6162], ["N", "2a", 0, 0.8289, 0.1504], ["N", "4b", 0.2368, 0.6735, 0.6157]], "relaxed_in": "r²SCAN", "starting_structure": "a calculated one from the Materials Project"}, "values": {"r²SCAN_gap_without_the_coupling_eV": 2.46, "r²SCAN_gap_with_the_coupling_eV": 2.45, "valence_top_at": "near k = (0.01, 0.5, 0)", "conduction_bottom_at": "zone-boundary point k = (0.5, 0.5, 0.5)", "valence_spin_splitting_meV": 0, "valence_spin_splitting_coefficient_α_eV_Å": "under 0.05", "conduction_spin_splitting_meV": 0, "conduction_spin_splitting_coefficient_α_eV_Å": "under 0.05"}, "ground_state": {"method": "r²SCAN", "program": "dft", "energy_above_hull_meV_per_atom": 0, "magnetic_order": "none"}, "notes_on_the_results": {"notes": ["Without the coupling, neither edge is a threefold level that lies clear of the other bands, so no split-off energy is given.", "Spins at the valence edge: the band's two branches lie within 1 meV of each other. Near the zone-boundary point k = (0, 0.5, 0) they have no splitting that is linear in k, or one with a coefficient under 0.05 eV Å.", "Spins at the conduction edge: the band's two branches lie within 1 meV of each other. Near the zone-boundary point k = (0.5, 0.5, 0.5) they have no splitting that is linear in k, or one with a coefficient under 0.05 eV Å."]}, "run_times": {"this_property": ["r²SCAN+SOC single point with band energies (16 atoms, 48 k-points, with a search for the band edges): 2.5 min on 16 vCPUs (AMD EPYC)."]}}